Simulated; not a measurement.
{"formula": "SrF2", "space_group": "Pnma", "property": "relaxed structure and formation energy", "method": {"name": "r²SCAN", "program": "dft", "known_error": "On oxides and halides in our tests, it missed measured formation enthalpies by 0.07 eV per atom and volumes by 1% on average. Its competing phases and elements may have used any of our builds. Put on one zero, their energies agreed within 0.13 meV per atom in nine of ten, but about one magnetic run in fifty ended in another state."}, "notes": ["A learned potential took the relaxation's first steps, and DFT finished it. No distortion of lower symmetry was looked for, except any that an order of spins or orbitals brings, so the crystal may be unstable against one.", "The hull is built from a list of measured and predicted phases of these elements, in the same method. Most of those were relaxed by a learned potential and then loosely by DFT, which in a few left the potential's cell as it was.", "A label such as F1 counts that element's sites, in the structure's order.", "A crystal with this formula and space group has been made, but this one began from another, predicted structure, and needn't have the same arrangement of atoms.", "The formation energy is relative to fcc Sr (ferromagnetic in r²SCAN, unlike the real metal; the moments lower that metal by about 8 meV per Sr atom) and F₂ molecules.", "The relaxed crystal is itself among the listed phases, one from the Materials Project.", "The gap of a halide in r²SCAN is typically 25 to 35% too narrow, by our tests."], "values": {"formation_energy_eV_per_atom": -4.213, "energy_above_hull_meV_per_atom": 27, "cohesive_energy_eV_per_atom": 5.4, "band_gap_eV": 8.15, "gap_is_direct": true, "least_direct_gap_eV": 8.15, "density_g_per_cm3": 4.74, "volume_Å3_per_atom": 14.68, "magnetic_order": "none", "dimensions_of_bonding": 3, "is_polar": false, "nearest_neighbours_Å": {"Sr–F": 2.43}, "neighbours": {"Sr": "9 F at 2.43 to 2.85 Å", "F1": "4 Sr (3 at 2.43 and 1 at 2.48 Å)", "F2": "5 Sr (1 at 2.53, 2 at 2.60 and 2 at 2.85 Å)"}, "shortest_distances_of_other_pairs_Å": {"Sr–Sr": 3.73}, "lowest_mixture_of_other_formulas": [{"formula": "Sr2F5", "space_group": "Ibam", "share_of_atoms": 0.933, "formation_energy_eV_per_atom": -3.609, "structure_is_from": "Alexandria"}, {"formula": "Sr", "share_of_atoms": 0.067}], "energy_above_that_mixture_meV_per_atom": -845}, "measured": ["Measured on SrF2 (Fm-3m): cohesive energy 368.3 kcal/mol.", "Measured on SrF2 (Fm-3m): cohesive energy 367.1 kcal/mol.", "Measured on SrF2 (Fm-3m): cohesive energy 5.28 eV per atom (heats of formation).", "Measured on SrF2 (Fm-3m): density 4.24 g/cm³ (293 K).", "Measured on SrF2 (fluorite, Fm-3m): density 4.277 g/cm³ (from X-ray cell).", "Measured on SrF2 (fluorite, Fm-3m): density 4.24 g/cm³.", "Measured on SrF2 (Fm-3m): formation enthalpy -1214 kJ/mol (298 K).", "Measured on SrF2 (cubic, Fm-3m): formation enthalpy -4.2048 eV/atom (298 K).", "Measured on SrF2 (Fm-3m): formation enthalpy -290 kcal/mol, or -4.19 eV/atom.", "Measured on SrF2 (Fm-3m): volume 15.54 Å³/atom (diffraction).", "Measured on SrF2 (Fm-3m): volume 16.26 Å³/atom (diffraction)."], "structure": {"cell": {"a": 6.282, "b": 3.779, "c": 7.42}, "sites": [["Sr", "4c", 0.2482, 0.25, 0.1144], ["F", "4c", 0.357, 0.25, 0.4286], ["F", "4c", 0.474, 0.25, 0.832]], "relaxed_in": "r²SCAN", "before_relaxation": {"source": "a calculated one from the Materials Project", "space_group": "Pnma", "cell": {"a": 6.28, "b": 3.781, "c": 7.425}, "sites": [["Sr", "4c", 0.2482, 0.25, 0.1143], ["F", "4c", 0.3568, 0.25, 0.4284], ["F", "4c", 0.4747, 0.25, 0.8316]]}}, "notes_on_the_results": {"notes": ["Through its 9 F, Sr shares faces with 4 Sr, edges with 8 Sr, and corners with 4 Sr.", "The crystal lies 27 meV per atom above another structure of this formula, a measured one (COD 9009043) in space group Fm-3m. That structure has a formation energy of −4.240 eV per atom and 16.1 Å³ per atom, and is listed with 3 atoms in its primitive cell. On its own mesh of k-points, that structure's gap is 7.6 eV in r²SCAN.", "No moments survive from a start with parallel spins.", "The band gap is direct, at Γ."]}, "run_times": {"relaxation_and_ground_state": ["The learned potential PET-MAD, first guess at the structure, which DFT may not use (12 atoms): 20 s on 4 vCPUs (AMD EPYC).", "r²SCAN single point, 2 runs (12 atoms): 12 s (224 k-points) and 18 s (54 k-points, spin-polarised) on 4 vCPUs (Intel Xeon).", "r²SCAN relaxation (12 atoms, 54 k-points, 4 steps): 17 s on 4 vCPUs (Intel Xeon).", "r²SCAN single point with band energies, 2 runs (12 atoms, 48 k-points): 13 s (bands at 4 k-points) and 35 s (bands at 87 k-points) on 4 vCPUs (Intel Xeon).", "Together these used 7.7 vCPU-minutes."]}}